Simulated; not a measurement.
{"formula": "Li4Sm3TbTe8", "space_group": "R-3m", "property": "band gap", "method": {"name": "HSE06, without phonons or spin–orbit coupling, but for the values that name the coupling", "program": "our DFT code", "known_error": "In our tests on six semiconductors with 4f electrons in the core, HSE06's gap was narrower than the measured one, mostly an edge of absorption, by 0.35 eV on average and by up to 0.6."}, "notes": ["Whether the gap is direct is left open, since the calculated cell is nearly 4 copies of a smaller one, whose bands it folds together.", "Real 4f levels can lie within the gap, and absorb light below it.", "The remaining notes are on the crystal's structure and ground state.", "Sm and Tb are calculated as trivalent, with their 4f electrons held in the core, so those moments and levels are left out. Their PAW files are pslibrary's, regenerated with an added f projector that was set by agreement with VASP.", "Sm's empty 4f level may really lie below the conduction band, and narrow the gap.", "The ground state's values with spin–orbit coupling are our DFT code's without it, plus the changes that VASP finds in r²SCAN, since our DFT code can't add it with our PAW files that hold 4f electrons in the core."], "caution": "The crystal's structure or ground state is in some doubt; see the notes after the results.", "values": {"band_gap_eV": 1.39, "gap_type": null, "least_direct_gap_eV": null, "band_gap_with_spin_orbit_eV": 1.13}, "structure": {"cell": {"a": 8.75, "c": 21.114}, "sites": [["Li", "3a", 0, 0, 0], ["Li", "9e", 0.5, 0, 0], ["Sm", "9d", 0.5, 0, 0.5], ["Tb", "3b", 0, 0, 0.5], ["Te", "6c", 0, 0, 0.2533], ["Te", "18h", 0.165, 0.835, 0.5859]], "relaxed_in": "r²SCAN+rVV10", "starting_structure": "a calculated one from the Alexandria database"}, "ground_state": {"method": "r²SCAN+rVV10", "program": "our DFT code", "energy_above_hull_meV_per_atom": 0, "band_gap_eV": 1.08, "band_gap_with_spin_orbit_eV": 0.81, "magnetic_order_without_4f_moments": "none"}, "notes_on_the_results": {"notes": ["The gap with spin–orbit coupling is HSE06's, less the 0.26 eV that the coupling takes from the gap in VASP's r²SCAN on this structure. That is only an estimate, and may be too wide, since VASP's band edges weren't searched for. The coupling can't be added in our DFT code, since our PAW files with 4f electrons in the core are only scalar-relativistic.", "The remaining notes are on the crystal's structure and ground state.", "The ground state's band edges weren't searched for again with spin–orbit coupling, so its gap with that may be too wide."]}, "run_times": {"this_property": ["Our DFT code, HSE06 single point (16 atoms, 50 k-points): 3.8 min on 16 vCPUs (Intel Xeon)."]}}